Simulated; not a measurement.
{"material": "amorphous Zr₆₅Cu₃₅", "family": "amorphous metals", "design": {"base": "Cu", "second": "Zr", "second_percent": 65, "third": null, "third_percent": 0, "fourth": null, "fourth_percent": 0}, "nominal_atomic_percent": {"Cu": 35.0, "Zr": 65.0}, "method": "The learned potential PET-MAD-S 1.6 cooled 6 melts of about 99 atoms (starting temperature 1800 to 2100 K) at 14 to 16 K/ps, with its pressure corrected to DFT's, to 45% of their starting temperature, and then to 300 K in a few ps. r²SCAN then relaxed each glass's atoms and volume at 0 K. So fast a quench leaves more disorder than a real glass has, and the composition may really crystallise or unmix. VASP then calculated the cells in r²SCAN at one k-point, without spin. A cell counts as relaxed if no force is over 0.15 eV/Å. For the moduli, our DFT code relaxed the atoms of each cell further, to a tolerance of 0.01 eV/Å, in r²SCAN at one k-point, at VASP's volume and with spin treated as in VASP. In the cells that gave moduli, no atom moved by more than 0.14 Å. Our DFT code then relaxed the atoms again under each of six strains, at ±1%. A cell gives no moduli if an atom then moves by over 0.15 Å. The cells that stay elastic may be stiffer than the others. A standard error from two or three cells can be far too small. One k-point is coarse for a metal, so a finer mesh could move the moduli either way. The moduli are Voigt's averages, an upper bound. Neighbours are counted within the mean of their solid-angle shells, and their means are over the atoms. The mean bond length averages each kind of bond's median. The formation energy is from the elements' crystals and molecules, whose runs had their own cutoff and k-meshes, with no correction.", "check_against_measurements": {"summary": "Against measurements on amorphous metals, this method's mean error, and its root-mean-square error in a change, were: density 3% high and 9% (31 cases); Young's modulus 9% low and 17% (58 cases, and 2 with no value). Over amorphous materials of all sorts, they were 1% high and 2% for 50 bond lengths, and 1% high and 13% for 53 coordination numbers. No formation energy or thermal conductivity was compared. Magnetisations were compared almost only for alloys rich in Fe, Co and Ni. The spins start parallel, so a dilute alloy can keep a moment here and really be no ferromagnet, as Co₄₅Y₅₅ did, with 0.12 T. Moduli for which DFT relaxed the atoms under strain, as here, weren't compared with measurements. In those that were, a learned potential proposed how the atoms shift, which relaxes them less fully, and so gives stiffer values. So this record's method is probably further below measured moduli, on average, than that comparison shows.", "properties": {"density": {"bar": "missed, with an error in a change of 9%, against a bar of 5.5% and 80% for predicting no change", "least_change_taken_as_resolved": "10%"}, "Young's modulus": {"bar": "unchecked", "least_change_taken_as_resolved": "22%"}}}, "density_g_per_cm3": {"mean": 7.07, "standard_error": 0.007, "cells": 5}, "youngs_modulus_gpa": {"mean": 61.784, "standard_error": 0.703, "cells": 3}, "mean_coordination": {"mean": 12.205, "standard_error": 0.045, "cells": 5}, "mean_bond_length_angstrom": {"mean": 3.004, "standard_error": 0.005, "cells": 5}, "formation_energy_ev_per_atom": {"mean": -0.007, "standard_error": 0.003, "cells": 5}, "reuss_lower_bound_on_youngs_modulus_gpa": 58.665, "neighbours": {"Cu": {"Cu": {"number": 2.69, "median_distance_angstrom": 2.575}, "Zr": {"number": 7.822, "median_distance_angstrom": 2.849}}, "Zr": {"Cu": {"number": 4.214, "median_distance_angstrom": 2.849}, "Zr": {"number": 8.904, "median_distance_angstrom": 3.221}}}, "notes_on_the_results": {"remarks": ["Cell 1 gave no elastic constants. An atom moved by over 0.15 Å under a strain of 1%, which doesn't count as elastic.", "Cell 2 gave no elastic constants. An atom moved by over 0.15 Å under a strain of 1%, which doesn't count as elastic.", "Cell 4 gave no relaxation. The relaxation stalled."]}, "run_times": ["tight r²SCAN relaxation in our DFT code, 5 runs (97 to 102 atoms): 60 to 200 s each on 16 vCPUs (AMD EPYC, Intel Xeon).", "r²SCAN relaxations in our DFT code at a strain of each sign, 21 runs (97 to 102 atoms): 78 to 286 s each on 16 vCPUs (AMD EPYC, Intel Xeon)."]}